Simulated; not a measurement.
{"formula": "Rb5CuP2", "space_group": "P6_3/mmc", "property": "refractive index and optical absorption", "method": {"name": "r²SCAN+rVV10 by independent particles, moved to HSE06's gap, without excitons, local fields, phonons or spin–orbit coupling", "program": "dft", "known_error": "In our tests on 54 crystals with direct gaps over 1.2 eV, it missed the refractive index measured below the gap by 3% on average, while Abbe numbers were about a quarter too high, and absorption near the edge was often only half the measured."}, "notes": ["The onsets share the error of HSE06's gap. In our tests on 80 compounds of Cu or Ag, HSE06 missed the measured gap by 0.35 eV on average, and was usually too narrow."], "caution": "The crystal's structure or ground state is in some doubt; see the notes after the results.", "structure": {"cell": {"a": 5.849, "c": 18.6}, "sites": [["Rb", "2c", "1/3", "2/3", 0.25], ["Rb", "4e", 0, 0, 0.1482], ["Rb", "4f", "1/3", "2/3", 0.0497], ["Cu", "2d", "1/3", "2/3", 0.75], ["P", "4f", "1/3", "2/3", 0.631]], "relaxed_in": "r²SCAN+rVV10", "starting_structure": "a guess, made by putting other elements into another crystal's structure, and relaxing or resizing it with learned potentials"}, "values": {"refractive_index_at_long_wavelengths": 2.39, "electronic_permittivity": 5.71, "refractive_index_at_589_nm": 3.27, "refractive_index_at_589_nm_by_polarisation": {"across c": 2.84, "along c": 3.98}, "birefringence_at_long_wavelengths": 0.42, "birefringence_at_589_nm": 1.137, "abbe_number": null, "onset_of_direct_absorption_at_1_per_μm_eV": 1.48, "onset_above_band_gap_eV": 0.67, "onset_of_direct_absorption_at_10_per_μm_eV": 2.03, "direct_absorption_at_589_nm_per_μm": 16, "efficiency_of_an_ideal_solar_cell_0.5_μm_thick_by_direct_absorption_percent": 15.4}, "ground_state": {"method": "r²SCAN+rVV10", "program": "dft", "energy_above_hull_meV_per_atom": 0, "magnetic_order": "none"}, "notes_on_the_results": {"notes": ["Every transition is moved up by 0.47 eV, which makes the least direct gap 1.03 eV, as in HSE06. The band gap in HSE06 is 0.80 eV, and without phonons nothing is absorbed between the two.", "The transition across r²SCAN+rVV10's least direct gap, at Γ, is forbidden or nearly so: its Kane energy 2|p|²/m is under 0.01 eV. The first transition at that point whose mean Kane energy is 1 eV or more lies 0.82 eV higher.", "Direct absorption that is under 1 per μm, but can still matter in a thick piece, begins at the least direct gap of 1.03 eV.", "Some polarisation reaches 1 per μm at 1.41 eV, and at 1.54 eV all of them do, a spread of 0.13 eV. By axis, it is first reached at 1.54 eV across c and 1.41 eV along c.", "Up to 8 eV, the mean ε₂, smoothed by 0.1 eV, has peaks of 5.7 at 2.2 eV, 5.9 at 3.0 eV, 7.4 at 4.5 eV and 2.7 at 6.9 eV.", "Light of 589 nm lies above the direct gap, so the index there is the real part of a complex one, which we haven't tested and which can change fast with the wavelength. The mean index doesn't rise from 656 nm to 486, where it is 3.00 and 2.30, so it has no Abbe number.", "Sunlight (AM1.5G) offers 54.3 mA/cm² above the band gap of 0.80 eV, of which a film 500 nm thick on a mirror, with no reflection at its front, absorbs 33.1 by direct transitions. With only the radiative loss of a perfect absorber with that gap, a film's efficiency would be 15.4%.", "The remaining notes are on the crystal's structure and ground state.", "In r²SCAN+rVV10, a gap as narrow as this crystal's is often half the real one, or less."]}, "run_times": {"this_property": ["HSE06 single point with band energies (16 atoms, 50 k-points, bands at 4 k-points): 37 s on 32 vCPUs (Intel Xeon).", "r²SCAN+rVV10 single point with independent-particle optics (16 atoms, 72 k-points, 168 bands, k·p interpolation between the k-points): 2.7 min on 4 vCPUs (Intel Xeon).", "r²SCAN+rVV10 single point with independent-particle optics (16 atoms, 72 k-points, 1 k-point for the optics, 27 empty bands): 75 s on 4 vCPUs (Intel Xeon).", "Together these used 35 vCPU-minutes."]}}